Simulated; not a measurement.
{"formula": "MnV4Se8", "space_group": "F-43m", "property": "lattice thermal conductivity", "of": {"temperature_K": 300}, "method": {"name": "the phonons' Boltzmann equation with three-phonon, four-phonon and isotope scattering but none by spins, and wave-like tunnelling between branches, on forces from r²SCAN", "program": "The DFT code, phono3py 4.13 and FourPhonon 1.3, with our own scripts for the force constants", "known_error": "In our test of r²SCAN near 300 K on 44 crystals that are bonded in three dimensions, it lay typically 13% above single crystals' measured values and 50% above polycrystals', and one in ten was off by a factor of 2. None of those was a metal or a magnet, or held hydrogen."}, "notes": ["The crystal is taken as perfectly ordered, and any mixing of its elements on one kind of site, as in a solid solution, would usually lower the conductivity, and greatly if their masses differ widely.", "The conductivity is a mean over directions, for the perfect lattice as it is at 0 K, whether or not that survives to this temperature.", "The force constants were fitted to the forces in 60 randomly displaced supercells, with Born charges found by perturbation theory with PBEsol+U, on the crystal as relaxed in that, with a U of 3.9 eV on Mn and 2.4 eV on V.", "The forces are those of the ferromagnetic state that was calculated, at 0 K. Heat that the spins carry is left out, and so is their scattering of phonons. That scattering would lower the lattice's part, above all where the spins are disordered. In our test at 300 K, MnF₂, MnO and MnTe, and NiO and Fe₂O₃ with a U, came out at 0.7 to 1.4 times their measured conductivities, but Cr₂O₃ at 3.4 times.", "The strongest bonds set the cubic forces' share, which says little of a loosely held atom.", "The carriers' medians are weighted by the heat that each mode carries, and that of the free path needn't be the product of the other two. These medians follow whichever modes still carry the heat, so more scattering can raise them.", "Branches are counted from the lowest at each wavevector.", "The phonons' mesh has 729 wavevectors, and a listed mode's share of the heat is that of all its equivalent wavevectors together. The modes nearest Γ also stand for the longer waves that the mesh misses, so their shares, and those of the lowest frequencies, depend on the mesh.", "Tunnelling between branches is in the conductivity, and is left out of the shares of the heat and of the medians.", "An element's sites are numbered in the order in which the structure lists them.", "The heat capacity and the diffusivity too are the vibrations' alone.", "Wavevectors q are in the reciprocal axes of the conventional cell.", "The remaining notes are on the crystal's structure and ground state.", "r²SCAN can choose the wrong magnetic order, or give one to a crystal that really has none."], "caution": "The crystal's structure or ground state is in some doubt; see the notes after the results.", "structure": {"cell": {"a": 10.332}, "sites": [["Mn", "4a", 0, 0, 0], ["V", "16e", 0.3902, 0.3902, 0.3902], ["Se", "16e", 0.137, 0.137, 0.137], ["Se", "16e", 0.6271, 0.6271, 0.6271]], "relaxed_in": "r²SCAN", "starting_structure": "a calculated one from the Alexandria database"}, "values": {"conductivity_W_per_m_K": 7.0, "isotopically_pure_conductivity_W_per_m_K": 7.1, "conductivity_in_100_nm_grains_W_per_m_K": 3.2, "frequency_below_which_heat_is_carried_in_100_nm_grains_cm-1": {"50%": 50, "90%": 94}, "percent_of_heat_by_the_lowest_three_branches_in_100_nm_grains": 86, "lattice_thermal_diffusivity_mm2_per_s": 3.8, "isochoric_heat_capacity_MJ_per_m3_K": 1.83, "heat_carriers": {"median_free_path_nm": 140, "median_speed_km_per_s": 2.3, "median_lifetime_ps": 48, "percent_of_heat_capacity_that_carries_half_the_heat": 0.73}, "frequency_below_which_heat_is_carried_cm-1": {"50%": 40, "90%": 70}, "percent_of_heat_by_frequency_cm-1": {"0 to 20": 12, "20 to 30": 26, "30 to 40": 10, "40 to 50": 16, "50 to 60": 18, "60 to 70": 7, "70 to 80": 3, "80 to 90": 1, "90 to 100": 1, "over 100": 4}, "percent_of_heat_by_branch": {"1": 29, "2": 35, "3": 30, "4": 0, "5": 1, "6": 1, "7 to 39": 4}, "modes_that_carry_the_most_heat": [{"branch": 3, "at": "q = (1/9, 1/9, 1/9)", "equivalent_wavevectors": 8, "frequency_cm-1": 28, "speed_km_per_s": 4.5, "lifetime_ps": 100, "percent_of_heat": 8.6}, {"branch": 3, "at": "q = (1/3, 1/9, 1/9)", "equivalent_wavevectors": 24, "frequency_cm-1": 50, "speed_km_per_s": 3.9, "lifetime_ps": 39, "percent_of_heat": 5.3}, {"branch": 3, "at": "q = (2/9, 0, 0)", "equivalent_wavevectors": 6, "frequency_cm-1": 30, "speed_km_per_s": 4.0, "lifetime_ps": 94, "percent_of_heat": 4.6}, {"branch": 3, "at": "q = (2/9, 2/9, 0)", "equivalent_wavevectors": 12, "frequency_cm-1": 44, "speed_km_per_s": 4.0, "lifetime_ps": 49, "percent_of_heat": 3.9}, {"branch": 2, "at": "q = (1/3, 1/9, 1/9)", "equivalent_wavevectors": 24, "frequency_cm-1": 29, "speed_km_per_s": 2.3, "lifetime_ps": 76, "percent_of_heat": 3.8}, {"branch": 2, "at": "q = (1/9, 1/9, 1/9)", "equivalent_wavevectors": 8, "frequency_cm-1": 14, "speed_km_per_s": 2.2, "lifetime_ps": 170, "percent_of_heat": 3.7}, {"branch": 1, "at": "q = (1/9, 1/9, 1/9)", "equivalent_wavevectors": 8, "frequency_cm-1": 14, "speed_km_per_s": 2.2, "lifetime_ps": 170, "percent_of_heat": 3.7}, {"branch": 1, "at": "q = (1/3, 1/9, 1/9)", "equivalent_wavevectors": 24, "frequency_cm-1": 28, "speed_km_per_s": 2.5, "lifetime_ps": 59, "percent_of_heat": 3.3}], "heat_capacity_weighted_anharmonic_linewidth_percent_of_frequency": 1.1, "cubic_forces_at_classical_thermal_displacements_percent_of_harmonic": 17, "four_phonon_percent_of_heat_carrying_phonons_scattering": 3, "tunnelling_percent_of_conductivity": 2}, "ground_state": {"method": "r²SCAN", "program": "dft", "energy_above_hull_meV_per_atom": 0, "magnetic_order": "ferromagnetic"}, "notes_on_the_results": {"notes": ["The conductivity would be 4% higher without four-phonon scattering, and unchanged in the relaxation-time approximation.", "Our own correction for the longest sound waves, which phono3py's mesh samples poorly, gives 13% of the conductivity.", "The grains' walls are taken to scatter every phonon. The conductivity in grains includes 0.10 W/(m K) of tunnelling, which was calculated again with the walls' scattering added to the modes' widths.", "By the fitted force constants, the lowest optical mode at Γ is 87 cm⁻¹, with 77% of its kinetic energy on Se (63% on Se2 and 14% on Se1) and 23% on V; and the lowest mode of the waves that double the cell, at L, is 49 cm⁻¹, moving the atoms mostly across the wavevector, with 73% of its kinetic energy on Se (38% on Se2 and 35% on Se1) and 23% on V. A mode can be low because its atoms are heavy, so these shares needn't show which atom is held most loosely.", "A separate calculation of its harmonic spectrum, by frozen waves, found no imaginary mode at its own wavevectors.", "The remaining notes are on the crystal's structure and ground state.", "Without a U, the gap in r²SCAN of a compound with moments on an open d shell can be several times too narrow."]}, "run_times": {"this_property": ["Drawing of randomly displaced supercells: 1 s on 4 vCPUs (AMD EPYC).", "r²SCAN single point, 64 runs (spin-polarised): from 48 s (39 atoms, 32 k-points) to 4.1 min (65 atoms, 50 k-points) on 16 vCPUs (AMD EPYC), summing to 1.8 h.", "PBEsol+U single point, 14 runs (13 atoms, spin-polarised): from 9 s (3×3×3 k-mesh, light settings) to 44 s (4×4×4 k-mesh) on 4 vCPUs (AMD EPYC), summing to 5.5 min.", "PBEsol+U search for the lowest filling of the orbitals, 2 runs (13 atoms, 2×2×2 k-mesh, spin-polarised, light settings): 6 s to 2.5 min each on 4 vCPUs (AMD EPYC).", "PBEsol+U relaxation (13 atoms, 4×4×4 k-mesh, spin-polarised, 6 steps): 25 s on 4 vCPUs (AMD EPYC).", "PBEsol+U single point with band energies, 2 runs (13 atoms, 5×5×5 k-mesh, spin-polarised): 32 s (bands at 19 k-points) and 39 s (bands at 33 k-points) on 4 vCPUs (AMD EPYC).", "PBEsol+U DFPT permittivity and Born charges with their ground state (13 atoms, 5×5×5 k-mesh, further k-points of its own for the field's response, spin-polarised): 67 s on 16 vCPUs (AMD EPYC).", "phono3py and FourPhonon, phonon Boltzmann transport with three-phonon scattering and randomly sampled four-phonon processes, after a fit of force constants to given forces (13 atoms, 729 three-phonon q-points): 84 s on 16 vCPUs (AMD EPYC).", "Together these used 31 vCPU-hours."]}}